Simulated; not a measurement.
{"formula": "La2Pd3CuP4", "space_group": "P-4m2", "property": "Bader charges", "method": {"name": "r²SCAN, with Bader's analysis of the density", "program": "our DFT code", "known_error": "In our tests on over 100 crystals, our DFT code's and VASP's mean charges of an element differed by 0.01 e in the median, and by about 0.3 e at most, in perchlorates, where our DFT code's match a calculation with all the electrons."}, "notes": ["Sites are numbered by element in the order of the structure's list, and are given only where an element's atoms differ by 0.05 e or more.", "A Bader charge is not an oxidation state: in a salt it's usually smaller, and in an alloy it also counts how the atoms share the space.", "Our own script averages the atoms' charges, and gives any maximum of the density on a bond between two like atoms of a non-metal or metalloid to those atoms.", "Electrons between the atoms, as in an electride, count as an atom's unless the density has a maximum there."], "structure": {"cell": {"a": 4.316, "c": 9.546}, "sites": [["La", "2g", 0, 0.5, 0.2518], ["Pd", "1a", 0, 0, 0], ["Pd", "2g", 0, 0.5, 0.6126], ["Cu", "1b", 0.5, 0.5, 0], ["P", "1c", 0.5, 0.5, 0.5], ["P", "1d", 0, 0, 0.5], ["P", "2g", 0, 0.5, 0.8701]], "relaxed_in": "r²SCAN", "starting_structure": "a calculated one from the Alexandria database"}, "values": {"mean_charges_e": {"La": 1.65, "Pd": -0.36, "Cu": 0.18, "P": -0.6}, "charges_of_unlike_sites_e": {"P1": -0.4, "P2": -0.39, "P3": -0.8}, "mean_basin_volumes_Å3": {"La": 20.5, "Pd": 17.3, "Cu": 13.2, "P": 17.9}}, "ground_state": {"method": "r²SCAN", "program": "our DFT code", "energy_above_hull_meV_per_atom": 36, "magnetic_order": "none"}, "run_times": {"this_property": ["Our DFT code, r²SCAN single point with Bader charges (10 atoms, 486 k-points): 37 s on 4 vCPUs (AMD EPYC)."]}}